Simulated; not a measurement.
{"formula": "NbRuPt2", "space_group": "P4/mmm", "property": "electric field gradients and quadrupole couplings", "method": {"name": "r²SCAN", "program": "dft", "known_error": "These runs use's own PAW data, which differ from the ground state's."}, "notes": ["The gradients are for atoms at rest. Vzz is the tensor's principal value of largest size. A coupling is the size of eQVzz/h, for the isotope's tabulated quadrupole moment Q (Stone, IAEA, INDC(NDS)-0833, 2021).", "Spin–orbit coupling is left out, which can move the gradients at and beside Pt. In our tests it moved some heavy elements' by next to nothing, and Bi's in Bi₂Se₃ by over half.", "We haven't compared a gradient at Pt with measurement, so the known error doesn't cover it."], "caution": "Some of these results are doubtful; see the notes after them.", "values": {"sites": {"Nb": {"Vzz_1e21_V_per_m2": 0.47, "asymmetry": 0.0, "isotope": "93Nb", "quadrupole_coupling_size_MHz": 3.66, "highest_NQR_line_MHz": 0.611}, "Ru": {"Vzz_1e21_V_per_m2": -2.57, "asymmetry": 0.0, "isotope": "101Ru", "quadrupole_coupling_size_MHz": 28.6, "highest_NQR_line_MHz": 8.59}, "Pt": {"Vzz_1e21_V_per_m2": 5.49, "asymmetry": 0.31, "Vzz_axis": "at right angles to c"}}}, "structure": {"cell": {"a": 3.864, "c": 4.056}, "sites": [["Nb", "1a", 0, 0, 0], ["Ru", "1c", 0.5, 0.5, 0], ["Pt", "2e", 0, 0.5, 0.5]], "relaxed_in": "r²SCAN", "starting_structure": "a calculated one from the Alexandria database"}, "ground_state": {"method": "r²SCAN", "program": "dft", "energy_above_hull_meV_per_atom": 18, "magnetic_order": "none"}, "notes_on_the_results": {"notes": ["By Löwdin's projections in the DFT code, Pt's d orbitals hold 8.84 electrons, and dxy + dx²−y² − (dxz + dyz)/2 − dz² is 0.00, with z along the axis of Vzz. These counts move charge from anions to cations, so they compare only between sites with like neighbours, and to about 0.03 electron. A positive imbalance makes Vzz more positive, but uneven p orbitals, which aren't counted, often outweigh it.", "The gradient at Pt is what is left of large parts that cancel.", "At Nb and Ru, a coarser mesh of k-points may change the gradient by up to a quarter, or by 0.04 × 10²¹ V/m² where it is small."]}, "run_times": {"this_property": ["r²SCAN single point with electric field gradients (4 atoms, 16,758 k-points): 62 s on 4 vCPUs (Intel Xeon).", "r²SCAN single point with electric field gradients on a coarser k-mesh as a check (4 atoms, 6,300 k-points): 35 s on 4 vCPUs (Intel Xeon).", "r²SCAN single point (4 atoms, 3,528 k-points): 21 s on 4 vCPUs (AMD EPYC).", "Together these used 7.9 vCPU-minutes."]}}